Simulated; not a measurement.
{"formula": "Cs2KRuO4", "space_group": "I-4", "property": "band gap", "method": {"name": "HSE06, without phonons or spin–orbit coupling", "program": "dft", "known_error": "In our one test on a magnet of a 4d or 5d metal HSE06's gap was about 2 eV wider than the measured one, and in 44 magnetic insulators of 3d metals it missed by 0.7 eV on average."}, "notes": ["Whether the gap is direct is judged in the zone of the magnetic cell, which is twice as large as the crystal's primitive cell and folds its bands.", "An atomic sphere holds only a third to three quarters of a 4d or 5d ion's spin.", "The remaining notes are on the crystal's structure and ground state.", "r²SCAN can choose the wrong magnetic order, or give one to a crystal that really has none."], "caution": "The crystal's structure or ground state is in some doubt; see the notes after the results.", "values": {"band_gap_eV": 2.37, "gap_type": "indirect, but nearly direct", "least_direct_gap_eV": 2.4, "sizes_of_the_largest_moments_within_atomic_spheres_μB": {"Ru": 0.49}}, "structure": {"cell": {"a": 6.778, "c": 7.73}, "sites": [["Cs", "2a", 0, 0, 0], ["Cs", "2c", 0, 0.5, 0.25], ["K", "2b", 0, 0, 0.5], ["Ru", "2d", 0, 0.5, 0.75], ["O", "8g", 0.1498, 0.3098, 0.6469]], "relaxed_in": "r²SCAN", "starting_structure": "a calculated one from the Alexandria database"}, "ground_state": {"method": "r²SCAN", "program": "dft", "energy_above_hull_meV_per_atom": 37, "band_gap_eV": 1.07, "magnetic_order": "antiferromagnetic"}, "notes_on_the_results": {"notes": ["The remaining notes are on the crystal's structure and ground state.", "The ground state leaves out spin–orbit coupling, which is strong on Ru, and can change or remove the moments, and with them the order and any gap."]}, "run_times": {"this_property": ["HSE06 single point with band energies (16 atoms, 30 k-points, bands at 7 k-points, spin-polarised): 77 s on 16 vCPUs (Intel Xeon)."]}}